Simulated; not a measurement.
{"formula": "Ba2ZnAs2", "space_group": "Ibam", "property": "surface energy and band edges", "of": {"face": "(1 1 0)", "termination": "Ba, with As at 0.82 Å beneath it as cut"}, "method": {"name": "r²SCAN+rVV10 on a slab, with HSE06 for the band edges that are marked so", "program": "dft", "known_error": "In our tests on ten faces, ionisation energies were on average 0.4 eV off in HSE06 and 0.8 in r²SCAN, and up to 1.1 and 1.7 too low (MgO), and seven faces' affinities 0.3 and 0.4 eV off on average, and up to 0.9 and 1.2; the surface energy is untested."}, "notes": ["The cut breaks 12.2 Ba–As (3.40 to 3.43 Å) bonds per nm², for the two new faces together.", "The slab is bare and stoichiometric. A learned potential (PET-OMat) chose its cut and starting positions, from which r²SCAN+rVV10 relaxed it, with its middle held. A reconstruction may have been missed."], "caution": "The crystal's structure or ground state is in some doubt; see the notes after the results.", "values": {"surface_energy_J_per_m2": 0.62, "ionisation_energy_eV": 2.44, "electron_affinity_eV": 1.57, "ionisation_energy_hse06_eV": 2.53, "electron_affinity_hse06_eV": 1.36, "gap_at_face_eV": 0.88, "tensile_surface_stress_averaged_over_directions_N_per_m": 0.2, "outer_atoms_move_out_from_slab_middle_A": {"Ba": -0.21}}, "structure": {"cell": {"a": 6.873, "b": 13.428, "c": 6.545}, "sites": [["Ba", "8j", 0.1959, 0.3609, 0], ["Zn", "4a", 0, 0, 0.25], ["As", "8j", 0.2012, 0.1074, 0]], "relaxed_in": "r²SCAN+rVV10", "starting_structure": "a measured one from the Crystallography Open Database", "slab": {"atoms": 40, "thickness_A": 24.5, "surface_cell": {"a": 6.54, "b": 8.22, "gamma": 66.5}}}, "ground_state": {"method": "r²SCAN+rVV10", "program": "dft", "energy_above_hull_meV_per_atom": 0, "magnetic_order": "none"}, "notes_on_the_results": {"notes": ["The remaining notes are on the crystal's structure and ground state.", "Learned potentials relaxed some other structures of this formula and put them higher, and DFT didn't calculate them, so one may still be lower.", "At its size, the gap in r²SCAN+rVV10 is typically 20 to 40% too narrow, by our tests, and can be under half the real one."]}, "run_times": {"this_property": ["The learned potential PET-OMat, first guess at the structure, which DFT may not use (10 atoms): 10 s on 4 vCPUs (AMD EPYC).", "The learned potential PET-OMat, screening and relaxations of candidate slabs, 3 runs (at most 128 atoms): from 28 s (1 face) to 4.3 min (14 faces) on 16 vCPUs, summing to 5.2 min.", "r²SCAN+rVV10 relaxation in a fixed cell (20 atoms, 16 k-points, cell with vacuum, 5 steps): 84 s on 4 vCPUs (Intel Xeon Platinum 8175M).", "r²SCAN+rVV10 relaxation in a fixed cell, 5 runs (cell with vacuum): from 18 s (30 atoms, 16 k-points, 2 steps) to 37 s (40 atoms, 16 k-points, 2 steps) on 16 vCPUs (AMD EPYC), summing to 2.4 min.", "r²SCAN+rVV10 single point, 5 runs: from 14 s (10 atoms, 150 k-points) to 52 s (10 atoms, 120 k-points) on 4 vCPUs, summing to 2.6 min.", "r²SCAN+rVV10 single point, 7 runs (cell with vacuum): from 14 s (30 atoms, 6 k-points) to 54 s (40 atoms, 20 k-points) on 16 vCPUs (AMD EPYC), summing to 3.1 min.", "r²SCAN+rVV10 single point with band energies, 3 runs (cell with vacuum): from 37 s (30 atoms, 25 k-points, bands at 16 k-points) to 79 s (40 atoms, 20 k-points, bands at 20 k-points) on 16 vCPUs (AMD EPYC), summing to 2.8 min.", "r²SCAN+rVV10 single point with band energies, 2 runs (10 atoms, bands at 1 k-point): 10 s (48 k-points) and 11 s (75 k-points) on 4 vCPUs (AMD EPYC).", "HSE06 single point with band energies (10 atoms, 48 k-points, bands at 2 k-points): 17 s on 16 vCPUs (AMD EPYC).", "HSE06 single point, 3 runs (cell with vacuum): from 4.0 min (20 atoms, 9 k-points) to 35 min (30 atoms, 9 k-points) on 16 vCPUs (AMD EPYC), summing to 62 min.", "Together these used 20 vCPU-hours.", "These runs were for 3 cuts of its faces together."]}}